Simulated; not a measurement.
{"formula": "ScNiRuGa", "space_group": "F-43m", "property": "orbital make-up of the electronic states", "method": {"name": "r²SCAN, with Löwdin's projections of the states", "program": "our DFT code", "known_error": "In our tests on 61 crystals, our DFT code and VASP agreed within 0.05 eV on a centre and 1 point on a share nine times in ten, but another choice of orbitals often changes a share by 10 to 60% of itself, and typically moves a centre by 0.1 eV, or by 0.3 for an early metal's d and 0.7 for a metal's p."}, "notes": ["Our DFT code projects the states on free atoms' orbitals, made orthogonal by Löwdin's method, and our own script averages over energy, so counts and shares are approximate.", "A shell's centre is the mean energy of the middle 80% of its filled states, over all its element's atoms, and its marks are the means around their 10% and 90% points. Its count includes its share of the bonds, so a formally empty shell has one too.", "Energies are from the Fermi level, and states are counted down to −12 eV, or −17 for Sc 3d, Ga 4s and Ga 4p. A shell may have gaps between its marks, so its centre is a mean and needn't be a level. Weight in a distant band can pull a mark far out, and the centre too.", "Densities of states are of both spins, and are converged to about 5%, except beside narrow peaks and in dips. Those at the Fermi level are averaged over about 0.1 eV, so beside a steep edge they take in its tail.", "The rest of the states lies in shells that aren't named, such as most elements' outer s, or in no orbital, as between the atoms. Most metals' empty p shells aren't projected on, so their neighbours' counts and shares take in part of that weight.", "The d shell of Sc is wide enough to take in part of the neighbours' states, so its weight in the filled states and at the Fermi level can be too high."], "values": {"filled_shells": {"Sc 3d": {"electrons_per_atom": 1.9, "centre_eV": -2.6, "lower_mark_eV": -5.7, "upper_mark_eV": -0.7}, "Ni 3d": {"electrons_per_atom": 8.8, "centre_eV": -2.3, "lower_mark_eV": -3.4, "upper_mark_eV": -1.4}, "Ru 4d": {"electrons_per_atom": 7.6, "centre_eV": -2.25, "lower_mark_eV": -4.3, "upper_mark_eV": -1.0}, "Ga 4s": {"electrons_per_atom": 1.2, "centre_eV": -7.44, "lower_mark_eV": -8.6, "upper_mark_eV": -2.9}, "Ga 4p": {"electrons_per_atom": 2.4, "centre_eV": -3.55, "lower_mark_eV": -5.3, "upper_mark_eV": -1.2}}, "states_at_the_fermi_level_per_eV_per_atom": 0.22, "mean_states_per_eV_per_atom_in_ranges_from_the_fermi_level": {"−1.5 to 0 eV": 0.69, "−0.3 to 0 eV": 0.11, "0 to 0.3 eV": 0.45, "0 to 1.5 eV": 0.57}, "shares_at_the_fermi_level_percent": {"Ni 3d": 30, "Ru 4d": 26, "Sc 3d": 20, "Ga 4p": 16, "the rest": 8}, "states_at_the_fermi_level_per_eV_per_atom_of_its_element": {"Sc 3d": 0.17, "Ni 3d": 0.26, "Ru 4d": 0.23, "Ga 4s": 0.004, "Ga 4p": 0.14}}, "structure": {"cell": {"a": 6.087}, "sites": [["Sc", "4a", 0, 0, 0], ["Ni", "4c", 0.25, 0.25, 0.25], ["Ru", "4d", 0.75, 0.75, 0.75], ["Ga", "4b", 0.5, 0.5, 0.5]], "relaxed_in": "r²SCAN", "starting_structure": "a calculated one from the Open Quantum Materials Database"}, "ground_state": {"method": "r²SCAN", "program": "our DFT code", "energy_above_hull_meV_per_atom": 0, "magnetic_order": "none"}, "notes_on_the_results": {"notes": ["Within 1.5 eV of the Fermi level the density of states, per eV and atom and averaged over about 0.1 eV, is highest (2.25) at the lower end of that range. Within 1.5 eV of the Fermi level it is lowest (0.097) at −0.20 eV."]}, "run_times": {"this_property": ["Our DFT code, r²SCAN single point with density of states (4 atoms, 10×10×10 k-mesh, 19×19×19 k-mesh for the density of states): 15 s on 4 vCPUs (AMD EPYC)."]}}